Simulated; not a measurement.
{"formula": "V2RuB2", "space_group": "P4/mbm", "property": "optical response and colour of a metal", "method": {"name": "r²SCAN", "program": "dft", "known_error": "In our tests on 21 metals, its reflectance near 633 nm missed the measured one by 4 percentage points in the median, but by 19 to 28 in copper, TiN and AuAl₂, and in an earlier test by 38 in VN."}, "notes": ["The spectrum is that of independent particles, without local fields or spin–orbit coupling. The free electrons' damping isn't calculated, but taken as 0.1 eV. The transitions between bands are smeared by 0.1 eV, and their lifetimes, which would smooth peaks and dips, are left out.", "A reflectance is a flat surface's at normal incidence, and the colour is that of its mirror reflection in daylight. They and ε are means over polarisations. The film is free-standing and has that mean ε, and the sunlight is AM1.5G. The sphere is far smaller than the wavelength, and a value for a range is a mean over photon energy. The dip is the lowest clear local minimum from 390 to 750 nm, and its place is only rough.", "These are the figures of the magnetic order that is given, and can change much with that order. The plasma energy and colour can be far off if the moments are false.", "The lowest plasmon is taken as the first energy at which ε₁ rises through zero with an ε₂ under 2, or under 5 if that zero is sharp."], "caution": "The crystal's structure or ground state is in some doubt; see the notes after the results.", "values": {"unscreened_plasma_energy_of_free_electrons_eV": 3.99, "polarisation_of_plasmon_and_onset": "none, as they are those of the mean ε", "lowest_plasmon_eV": null, "interband_onset_eV": null, "reflectance_percent": {"450 nm": 58, "550 nm": 54, "633 nm": 54, "650 nm": 54}, "permittivity_at_633_nm": {"ε1": 5.1, "ε2": 24}, "dip_in_reflectance": {"wavelength_nm": 600, "reflectance_percent": 53}, "interband_ε2": {"0.5 eV": 110, "0.75 eV": 50, "1 eV": 37, "1.25 eV": 37, "1.5 eV": 30, "2 eV": 24, "3 eV": 24, "5 eV": 12}, "colour_CIELAB": {"L*": 78, "a*": 1, "b*": -4, "C*": 4}, "sunlight_absorbed_by_an_opaque_piece_percent": 40, "daylight_through_a_10_nm_film_percent": 17, "width_of_hyperbolic_range_eV": 0.0, "absorption_of_a_small_sphere_in_water_um2_per_um3": {"400 to 700 nm": 9.6, "700 to 1350 nm": 4.4}, "mean_interband_ε2_from_800_to_2500_nm": 47}, "structure": {"cell": {"a": 5.736, "c": 3.02}, "sites": [["V", "4g", 0.1722, 0.6722, 0], ["Ru", "2b", 0, 0, 0.5], ["B", "4h", 0.3882, 0.8882, 0.5]], "relaxed_in": "r²SCAN", "starting_structure": "a calculated one from the Alexandria database"}, "ground_state": {"method": "r²SCAN", "program": "dft", "energy_above_hull_meV_per_atom": 61, "magnetic_order": "ferromagnetic", "kind_of_order_is_decided_in_this_method": false}, "notes_on_the_results": {"notes": ["The mean ε₁ first rises through zero at 1.10 eV, but with an ε₂ of 37 that is too damped to count as a plasmon. The mean ε has no plasmon up to 24 eV.", "The mean ε₂ of the transitions between bands is already over 1 at 0.3 eV, the lowest energy that is looked at, so no onset is given.", "The absorption of a small sphere of it in water has no strong, clear peak between 0.5 and 5 eV, but rises to 45 μm² per μm³ by 5 eV. The sphere's plasmon needs ε₁ near −3.5 and a small ε₂.", "From 1.06 eV to 1.85 eV, ε₁ is negative for one polarisation and positive for another, and that is the widest of several such stretches. But to count as hyperbolic it has to be larger in size than ε₂ in both, and no such range is 0.05 eV wide. Within that stretch it comes nearest at 1.28 eV, where ε is 6.4 + 33i across c and −10 + 48i along c.", "The remaining notes are on the crystal's structure and ground state.", "The magnetic order is undecided, since the lowest states are too close to rank with confidence. DFT often gives a metal weak moments that the real one lacks, so this one's may not be real."]}, "run_times": {"this_property": ["r²SCAN single point with independent-particle optics (10 atoms, 882 k-points, 441-point k-mesh for the optics, 116 bands, k·p interpolation between the k-points, spin-polarised): 2.8 min on 4 vCPUs (Intel Xeon)."]}}